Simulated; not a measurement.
{"formula": "LaCoAs2", "space_group": "P4/nmm", "property": "band gap", "method": {"name": "HSE06, without phonons or spin–orbit coupling", "program": "dft", "known_error": "In our tests HSE06 closed several narrow gaps, of up to 0.3 eV, and an optical one of 0.75 eV. A zero can also be false where the real crystal has a lower symmetry."}, "notes": ["The run keeps the crystal's symmetry, so it could miss a gap that needs orbitals or charges to order.", "The remaining notes are on the crystal's structure and ground state.", "r²SCAN puts the magnetic metals Cr, Fe and Co too low in energy beside many of their compounds, so one that has been made can seem unstable, most of all where that element is among its competing phases.", "r²SCAN can give a metal moments that are too large, or that the real one lacks, and can choose the wrong order."], "caution": "The crystal's structure or ground state is in some doubt; see the notes after the results.", "values": {"band_gap_eV": 0.0}, "structure": {"origin_choice": 2, "cell": {"a": 3.975, "c": 10.269}, "sites": [["La", "2c", 0.25, 0.25, 0.2613], ["Co", "2a", 0.75, 0.25, 0], ["As", "2b", 0.75, 0.25, 0.5], ["As", "2c", 0.25, 0.25, 0.8766]], "relaxed_in": "r²SCAN", "starting_structure": "a calculated one from the Alexandria database"}, "ground_state": {"method": "r²SCAN", "program": "dft", "energy_above_hull_meV_per_atom": 111, "band_gap_eV": 0.0, "magnetic_order": "antiferromagnetic"}, "notes_on_the_results": {"notes": ["The remaining notes are on the crystal's structure and ground state.", "In its magnetic order, a distortion strains the crystal by up to 0.9%, which is averaged out in the structure that is given."]}, "run_times": {"this_property": ["HSE06 single point with band energies (32 atoms, 15 k-points, bands at 11 k-points, spin-polarised): 2.5 min on 32 vCPUs (AMD EPYC).", "HSE06 single point (32 atoms, 15 k-points, spin-polarised): 55 s on 32 vCPUs (AMD EPYC).", "Together these used 1.8 vCPU-hours."]}}